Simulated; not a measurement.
{"formula": "Ag4MgO6", "space_group": "R-3m", "property": "relaxed structure and formation energy", "method": {"name": "r²SCAN", "program": "dft", "known_error": "On oxides and halides in our tests, it missed measured formation enthalpies by 0.07 eV per atom and volumes by 1% on average. Its competing phases and elements may have used any of our builds. Put on one zero, their energies agreed within 0.13 meV per atom in nine of ten, but about one magnetic run in fifty ended in another state."}, "notes": ["A learned potential took the relaxation's first steps, and DFT finished it. No distortion of lower symmetry was looked for, except any that an order of spins or orbitals brings, so the crystal may be unstable against one.", "The hull is built from a list of measured and predicted phases of these elements, in the same method. Most of those were relaxed by a learned potential and then loosely by DFT, which in a few left the potential's cell as it was.", "In our tests the cohesive energies of 22 transition metals missed by 0.4 eV per atom on average, and a compound carries its elements' errors in proportion.", "A label such as Ag1 counts that element's sites, in the structure's order.", "The formation energy is relative to fcc Ag, hcp Mg and O₂ molecules.", "The relaxed crystal is itself among the listed phases, one from the Materials Project."], "caution": "Some of these results are doubtful; see the notes after them.", "values": {"formation_energy_eV_per_atom": -0.568, "energy_above_hull_meV_per_atom": 88, "cohesive_energy_eV_per_atom": 3.32, "band_gap_eV": 0.13, "gap_is_direct": false, "least_direct_gap_eV": 0.26, "density_g_per_cm3": 5.22, "volume_Å3_per_atom": 15.96, "magnetic_order": "none", "dimensions_of_bonding": 3, "is_polar": false, "nearest_neighbours_Å": {"Ag–O": 2.0, "Mg–O": 2.09}, "neighbours": {"Ag1": "6 O at 2.46 Å", "Ag2": "4 O at 2.00 Å [AgO₄ square]", "Mg": "6 O at 2.09 Å [MgO₆ octahedron, angles 83 to 97°]", "O": "3 Ag (2 at 2.00 and 1 at 2.46 Å) and 1 Mg at 2.09 Å"}, "shortest_distances_of_other_pairs_Å": {"Ag–Mg": 2.96, "Ag–Ag": 3.37}, "lowest_mixture_of_other_formulas": [{"formula": "AgO", "space_group": "P2_1/c", "share_of_atoms": 0.727, "formation_energy_eV_per_atom": -0.156, "structure_is_from": "the Materials Project"}, {"formula": "MgO", "space_group": "Fm-3m", "share_of_atoms": 0.182, "formation_energy_eV_per_atom": -2.973, "structure_is_from": "the Materials Project"}, {"formula": "O2", "space_group": "C2/m", "share_of_atoms": 0.091, "formation_energy_eV_per_atom": -0.028, "structure_is_from": "the Materials Project"}], "energy_above_that_mixture_meV_per_atom": 88}, "structure": {"cell": {"a": 6.737, "c": 13.396}, "sites": [["Ag", "3a", 0, 0, 0], ["Ag", "9e", 0.5, 0, 0], ["Mg", "3b", 0, 0, 0.5], ["O", "18h", 0.1371, 0.8629, 0.6004]], "relaxed_in": "r²SCAN", "before_relaxation": {"source": "a calculated one from the Materials Project", "space_group": "R-3m", "cell": {"a": 6.918, "c": 12.96}, "sites": [["Ag", "3a", 0, 0, 0], ["Ag", "9e", 0.5, 0, 0], ["Mg", "3b", 0, 0, 0.5], ["O", "18h", 0.1374, 0.8626, 0.6003]]}}, "notes_on_the_results": {"notes": ["With a gap as narrow as this crystal's, r²SCAN can put the wrong valley lowest, as it does in Ge.", "Through its 6 O, Ag1 shares edges with 6 Ag, and corners with 6 Mg. Through its 4 O, Ag2 shares edges with 2 Ag and 2 Mg, and corners with 4 Ag (Ag–O–Ag 114°). Through its 6 O, Mg shares edges with 6 Ag, and corners with 6 Ag.", "Learned potentials relaxed some other structures of this formula and put them higher, and DFT didn't calculate them. The nearest is in space group P1, and is estimated to lie about 155 meV per atom higher.", "No lower state came from starting with parallel or opposed spins.", "The band gap is indirect, from Γ to the zone-boundary point k = (0, 0.5, 1). The least direct gap lies at the zone-boundary point k = (0, 0.5, 1). Here k is in the reciprocal axes of the conventional cell.", "In r²SCAN, a gap as narrow as this crystal's is often half the real one, or less."]}, "run_times": {"relaxation_and_ground_state": ["The learned potential PET-MAD, first guess at the structure, which DFT may not use (11 atoms): 9 s on 4 vCPUs (Intel Xeon).", "r²SCAN single point, 10 runs: from 6 s (11 atoms, 98 k-points, light settings) to 17 s (11 atoms, 400 k-points) on 4 vCPUs (AMD EPYC), summing to 1.7 min.", "r²SCAN single point, 2 runs (22 atoms, spin-polarised, light settings): 6 s (40 k-points) and 7 s (48 k-points) on 16 vCPUs (AMD EPYC).", "r²SCAN relaxation (11 atoms, 7×7×7 k-mesh, 7 steps): 11 s on 16 vCPUs (AMD EPYC).", "r²SCAN single point with band energies, 2 runs (11 atoms, 175 k-points): 10 s (bands at 21 k-points) and 16 s (bands at 92 k-points) on 4 vCPUs (AMD EPYC).", "Together these used 16 vCPU-minutes."]}}